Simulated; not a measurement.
{"formula": "La2LuSe3", "space_group": "P-3m1", "property": "Bader charges", "method": {"name": "r²SCAN+rVV10, with Bader's analysis of the density", "program": "our DFT code", "known_error": "In our tests on over 100 crystals, our DFT code's and VASP's mean charges of an element differed by 0.01 e in the median, and by about 0.3 e at most, in perchlorates, where our DFT code's match a calculation with all the electrons."}, "notes": ["A Bader charge is not an oxidation state: in a salt it's usually smaller, and in an alloy it also counts how the atoms share the space.", "Our own script averages the atoms' charges, and gives any maximum of the density on a bond between two like atoms of a non-metal or metalloid to those atoms.", "Electrons between the atoms, as in an electride, count as an atom's unless the density has a maximum there."], "values": {"mean_charges_e": {"La": 1.46, "Lu": 1.74, "Se": -1.56}, "mean_basin_volumes_Å3": {"La": 23.5, "Lu": 15.3, "Se": 31.0}}, "structure": {"cell": {"a": 4.141, "c": 10.459}, "sites": [["La", "2d", "1/3", "2/3", 0.327], ["Lu", "1a", 0, 0, 0], ["Se", "1b", 0, 0, 0.5], ["Se", "2d", "1/3", "2/3", 0.8564]], "relaxed_in": "r²SCAN+rVV10", "starting_structure": "a calculated one from the Open Quantum Materials Database"}, "ground_state": {"method": "r²SCAN+rVV10", "program": "our DFT code", "energy_above_hull_meV_per_atom": 9, "magnetic_order": "none"}, "run_times": {"this_property": ["Our DFT code, r²SCAN+rVV10 single point with Bader charges (6 atoms, 576 k-points): 22 s on 4 vCPUs (Intel Xeon)."]}}